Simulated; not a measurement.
{"formula": "FeInF6", "space_group": "R-3", "property": "band gap", "method": {"name": "HSE06, without phonons or spin–orbit coupling", "program": "dft", "known_error": "In our tests on 44 magnetic insulators of 3d metals, HSE06 missed the measured gap, mostly an edge of absorption, by 0.7 eV on average, and was usually too wide."}, "notes": ["Whether the gap is direct is judged in the zone of the magnetic cell, which is twice as large as the crystal's primitive cell and folds its bands.", "Excitations within a partly filled d shell can absorb light far below this gap.", "HSE06 with spin–orbit coupling isn't set up here for magnets.", "Spin–orbit coupling, which is left out, may change this gap.", "The remaining notes are on the crystal's structure and ground state.", "r²SCAN+U can choose the wrong magnetic order, or give one to a crystal that really has none."], "values": {"band_gap_eV": 5.13, "gap_type": "indirect", "least_direct_gap_eV": 5.2, "band_gap_with_spin_orbit_eV": null, "sizes_of_the_largest_moments_within_atomic_spheres_μB": {"Fe": 4.15}}, "structure": {"cell": {"a": 5.188, "c": 14.01}, "sites": [["Fe", "3a", 0, 0, 0], ["In", "3b", 0, 0, 0.5], ["F", "18f", 0.0138, 0.3813, 0.747]], "relaxed_in": "r²SCAN+U (U = 2.5 eV on Fe)", "starting_structure": "a calculated one, made by putting other elements into a structure from the Materials Project or the Crystallography Open Database and relaxing it with the learned potential PET-OMat"}, "ground_state": {"method": "r²SCAN+U", "program": "dft", "energy_above_hull_meV_per_atom": 7, "band_gap_eV": 3.85, "magnetic_order": "antiferromagnetic"}, "run_times": {"this_property": ["HSE06 single point with band energies (16 atoms, 24 k-points, bands at 5 k-points, spin-polarised): 30 s on 16 vCPUs (AMD EPYC)."]}}